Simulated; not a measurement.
{"molecule": "Ni(N2)", "what": "How (dinitrogen)nickel ionises, takes up an electron and breaks into ions, in the gas", "formula": "N2Ni", "ligands": {"N2": "dinitrogen"}, "about": "Each species is calculated as one molecule in vacuum, in its lowest form found. Molecules are chosen to fill series, and some have never been made.", "series": ["The ions of M(N2), in the gas", "The ions of NiL (L neutral), in the gas", "The ions of Ni(CO)ₙ(N2), in the gas", "Ions by the loss of N2 from M(N2), in the gas", "Ions by the loss of L from NiL (L neutral), in the gas", "Ions by the loss of N2 from Ni(CO)ₙ(N2), in the gas"], "method": {"program": "PySCF 2.15.1, with density fitting. Our own code converges most of its orbitals, by direct minimisation, moves the atoms, and does some of its sums in a faster order.", "structures": "Relaxed in ωB97X-D3(BJ) and def2-TZVP (def2-SVP on C and H past 12 atoms), with core potentials beyond Kr, and with diffuse s and p functions for an anion. Differences of its forces gave the harmonic vibrations. Hirshfeld's charges and spins rest on spherical, spin-restricted Hartree–Fock atoms in their ground configurations, with fractional fillings.", "search": "A neutral's shapes, conformers and spins were searched with the learned potential OrbMol-v2, and then with DFT. Each ion was relaxed in its likely spins, first in def2-SVP, from the neutral's structure, from forms that the potential proposed and, with up to 8 atoms, from stretched and bent ones. It's the lowest form that any start reached, even if its bonds changed. Other isomers weren't searched for, and may lie lower. For Ni(N2)⁻, a low form with other bonds that the search had passed over was then tried in ωB97M-V. Whatever its spin, such a further form is given only if, with the shared terms, it's over 0.05 eV below the first in ωB97M-V, and below it in another functional too.", "energies": "Differences of single points on those structures, with all electrons and scalar relativity (X2C), in x2c-TZVPPall with diffuse s, p and d functions (on H, x2c-TZVPall with a diffuse s). Each electronic state is the lowest found in ωB97X-D3(BJ), and the other methods start from it. Open shells are unrestricted, and so is a singlet where that was found to lower it. The main method is ωB97M-V, whose VV10 term is added after convergence, and B2GP-PLYP is a double hybrid. Each species has the spin that is lowest in ωB97M-V, unless all three other functionals put another lower. PBE0, and r²SCAN more so, tend to spread a hole or an extra electron too widely, which makes such ions too stable. An anion counts only if it holds its electron, in ωB97M-V and at its own structure, since the energy of one that doesn't depends on the basis.", "CCSD(T)": "On BHandHLYP's determinant of the same state, in x2c-QZVPPall with diffuse s to f functions (on H, x2c-TZVPPall with diffuse s and p). The empty orbitals are cut to the natural ones with fillings over about 10⁻⁴, and MP2 adds the rest. The valence is correlated, with the outer core of groups 1 to 12 and the filled d shell of groups 13 and 14. It isn't extrapolated to a complete basis.", "shared_terms": "Every method's value includes the same spin–orbit shift, from two-component X2C with Boettger's screening, in a split-valence basis, with 30% exact and 70% non-collinear Slater exchange, whose spin part is scaled where a transition metal's spin would otherwise change. In tests that scaling itself lowered a state by up to 0.14 eV (2% of an ionisation energy), and which states had it isn't recorded. The shift can also miss much of a degenerate level's lowering, which matters most in small radicals of heavy metals. Adiabatic values and thresholds are for 0 K, with the same unscaled zero-point energies. Vertical ones have none. An affinity is positive where the anion lies below the neutral.", "neutrals_whose_search_was_refined_in_PBE0-D3(BJ)_in_dft": ["N2"]}, "checks_against_measurements": ["On 24 measured vertical ionisation energies of transition metals' compounds (d⁰ and d¹⁰ halides and oxides, metallocenes and two carbonyls), ωB97M-V is off by a mean of 0.22 eV (2.3%), which passes the limit of 5% that was set beforehand, as do its trends. It had no case like this one, so this counts as unchecked.", "On 23 measured adiabatic ionisation energies of transition metals' compounds (small oxides, carbonyls, Cp compounds and three monofluorides), ωB97M-V is off by a mean of 0.22 eV (2.9%), which passes the limit of 5% that was set beforehand, as do its trends. It had no case like this one, so this counts as unchecked.", "On 36 measured adiabatic electron affinities of transition metals' compounds (mostly oxides and carbonyls, with only two halides), ωB97M-V is off by a mean of 0.20 eV (9.8%), which passes the limit of 12% that was set beforehand, as do its trends. It had no case like this one, so this counts as unchecked.", "On 14 measured vertical detachment energies (two thirds of them of metal halides' closed-shell anions), ωB97M-V is off by a mean of 0.13 eV (2.7%), but that is too few to judge. It gave no value for 1 more. Its mean signed error is -2.0%, and its largest is 0.22 eV. Its differences between related molecules are 17% off, and 5 of the 5 that are clearly not zero have the right sign. The other methods' mean errors are PBE0-D3(BJ) 11.1% on 14, r²SCAN-D4 15.0% on 14, B2GP-PLYP-D3(BJ) 5.4% on 14, CCSD(T) 1.2% on 14.", "On 16 measured thresholds of dissociative ionisation (of halomethanes, three hydrides and three carbonyls), ωB97M-V is off by a mean of 0.25 eV (2.1%), which passes the limit of 3% that was set beforehand, as do its trends. It had no case like this one, so this counts as unchecked.", "Vertical affinities and the other thresholds have no check of their own."], "check_of_the_search": "120 of these molecules, of up to 25 atoms, were drawn at random and calculated again from other starts, with twice the search. Of 63 main-group ones, 59 kept their ionisation energies and adiabatic affinity within 0.05 eV (about 0.5% of an ionisation energy), and in 1 a value changed by over 0.2 eV or only one search found the ion. Of 57 with a transition metal, 54 kept their ionisation energies and adiabatic affinity within 0.05 eV (about 0.5% of an ionisation energy), and in none a value changed by over 0.2 eV or only one search found the ion.", "check_in_a_second_code": "Psi4 1.11 repeated ωB97M-V's single points for 56 small molecules drawn at random, from its own first guess and with no search for the electronic state. Of 99 adiabatic ionisation energies and affinities, 88 agree within 0.02 eV (about 0.2% of an ionisation energy, or 1% of an affinity), and 9 differ by over 0.1 eV. In 8 of those Psi4's total energies are the higher, as they would be if it stopped in a higher state. The median difference is 0.3 meV. ", "doubts": ["Some of these results are doubtful; see the notes after them."], "ionisation": {"vertical_ionisation_energy": {"eV": {"ωB97M-V": 6.91, "PBE0-D3(BJ)": 7.05, "r²SCAN-D4": 7.67, "B2GP-PLYP-D3(BJ)": 8.15, "CCSD(T)": 7.45}, "agreement": "They agree on its sign, and span 1.24 eV (18% of ωB97M-V's).", "of_which_eV": {"spin–orbit": 0.0}}, "adiabatic_ionisation_energy": {"eV": {"ωB97M-V": 6.62, "PBE0-D3(BJ)": 6.88, "r²SCAN-D4": 7.69, "B2GP-PLYP-D3(BJ)": 7.95, "CCSD(T)": 7.31}, "agreement": "They agree on its sign, and span 1.33 eV (20% of ωB97M-V's).", "of_which_eV": {"zero-point": -0.01, "spin–orbit": -0.01}}, "the_ion's_relaxation_from_the_neutral's_structure_in_ωB97M-V_eV": -0.27, "the_orbital_that_is_emptied_in_ωB97M-V": {"percent_on": {"Ni 3d": 70, "Ni 4s": 28}, "rms_radius_Å": 1.1, "without_that_electron_it_is_a": "doublet"}}, "attachment": {"vertical_electron_affinity": {"eV": {"ωB97M-V": 0.37, "PBE0-D3(BJ)": 0.67, "r²SCAN-D4": 0.94, "B2GP-PLYP-D3(BJ)": -0.75, "CCSD(T)": 0.42}, "agreement": "They disagree on its sign, and span 1.69 eV (457% of ωB97M-V's).", "of_which_eV": {"spin–orbit": 0.0}}, "adiabatic_electron_affinity": {"the_ion_is": "loosely held pieces", "eV": {"ωB97M-V": 0.86, "PBE0-D3(BJ)": 0.75, "r²SCAN-D4": 0.23, "B2GP-PLYP-D3(BJ)": -0.45, "CCSD(T)": 0.27}, "agreement": "They disagree on its sign, and span 1.31 eV (152% of ωB97M-V's).", "of_which_eV": {"zero-point": 0.06, "spin–orbit": 0.03}}, "anion's_vertical_detachment_energy": {"the_ion_is": "loosely held pieces", "eV": {"ωB97M-V": 0.92, "PBE0-D3(BJ)": 1.03, "r²SCAN-D4": 1.1, "B2GP-PLYP-D3(BJ)": 1.23, "CCSD(T)": 1.2}, "agreement": "They agree on its sign, and span 0.31 eV (34% of ωB97M-V's).", "of_which_eV": {"spin–orbit": 0.01}}, "the_ion's_relaxation_from_the_neutral's_structure_in_ωB97M-V_eV": -0.41, "the_extra_electron's_orbital_in_the_relaxed_anion_in_ωB97M-V": {"percent_on": {"Ni 3d": 98}, "rms_radius_Å": 0.8, "without_that_electron_it_is_a": "triplet"}, "notes": ["Ni(N2)⁻ has 1 stretched or broken Ni–N bond (4.74 Å). Without the long bond, its pieces are Ni (Hirshfeld charge -0.95) and N2 (Hirshfeld charge -0.05).", "A spectrum is unlikely to show the adiabatic value, since that form is so unlike the neutral, and a barrier may lie between them."]}, "breaking": {"a_threshold_is": "The least energy that an electron has to bring, for two parts at rest in their lowest forms. An ion can appear later than that, since no barrier or rate of breaking is calculated, and attachment happens only at the molecule's resonances, which aren't calculated either. A negative threshold means that the step gives out energy. To break a bond into neutrals or an ion pair, an electron usually has to excite the molecule first, which can take several eV more than the energy given. Only the breaks that are listed were calculated, and another, such as one within a ligand or the loss of H2 or HX, may need less.", "breaks": [{"parts": [{"species": "Ni", "name": "nickel atom", "spins": {"Ni": "triplet", "Ni⁺": "doublet", "Ni⁻": "doublet"}, "in_ωB97M-V_eV": {"adiabatic ionisation energy": 7.5, "adiabatic electron affinity": 1.06}}, {"species": "N2", "name": "nitrogen", "spins": {"N2": "singlet", "N2⁺": "doublet"}, "in_ωB97M-V_eV": {"adiabatic ionisation energy": 15.95}, "notes": ["No form of N2⁻ was found that holds its electron and lies less than 1 eV above N2, in ωB97X-D3(BJ) and without zero-point energy."]}], "thresholds": [{"bond dissociation energy at 0 K": "Ni(N2) → Ni + N2", "eV": {"ωB97M-V": 0.23, "PBE0-D3(BJ)": 0.29, "r²SCAN-D4": 0.89, "B2GP-PLYP-D3(BJ)": 1.47, "CCSD(T)": 0.93}, "agreement": "They agree on its sign, and span 1.24 eV (539% of ωB97M-V's).", "of_which_eV": {"zero-point": -0.06, "spin–orbit": -0.02}}, {"dissociative ionisation": "e⁻ + Ni(N2) → Ni⁺ + N2 + 2 e⁻", "eV": {"ωB97M-V": 7.73, "PBE0-D3(BJ)": 8.12, "r²SCAN-D4": 9.17, "B2GP-PLYP-D3(BJ)": 9.12, "CCSD(T)": 8.53}, "agreement": "They agree on its sign, and span 1.44 eV (19% of ωB97M-V's).", "of_which_eV": {"zero-point": -0.06, "spin–orbit": -0.04}, "dissociation_energy_of_Ni(N2)⁺_into_these_in_ωB97M-V_eV": 1.11}, {"dissociative ionisation": "e⁻ + Ni(N2) → Ni + N2⁺ + 2 e⁻", "eV": {"ωB97M-V": 16.18, "PBE0-D3(BJ)": 16.03, "r²SCAN-D4": 16.45, "B2GP-PLYP-D3(BJ)": 17.04, "CCSD(T)": 16.48}, "agreement": "They agree on its sign, and span 1.01 eV (6% of ωB97M-V's).", "of_which_eV": {"zero-point": -0.07, "spin–orbit": -0.02}, "dissociation_energy_of_Ni(N2)⁺_into_these_in_ωB97M-V_eV": 9.56}, {"dissociative attachment": "e⁻ + Ni(N2) → Ni⁻ + N2", "eV": {"ωB97M-V": -0.83, "PBE0-D3(BJ)": -0.71, "r²SCAN-D4": -0.09, "B2GP-PLYP-D3(BJ)": 0.48, "CCSD(T)": -0.24}, "agreement": "They disagree on its sign, and span 1.31 eV (158% of ωB97M-V's).", "of_which_eV": {"zero-point": -0.06, "spin–orbit": -0.03}, "dissociation_energy_of_Ni(N2)⁻_into_these_in_ωB97M-V_eV": 0.03}, {"ion pair": "e⁻ + Ni(N2) → Ni⁻ + N2⁺ + e⁻", "eV": {"ωB97M-V": 15.12, "PBE0-D3(BJ)": 15.02, "r²SCAN-D4": 15.47, "B2GP-PLYP-D3(BJ)": 16.04, "CCSD(T)": 15.3}, "agreement": "They agree on its sign, and span 1.02 eV (7% of ωB97M-V's).", "of_which_eV": {"zero-point": -0.07, "spin–orbit": -0.03}}]}], "notes": ["In ωB97M-V the lowest dissociative ionisation here is e⁻ + Ni(N2) → Ni⁺ + N2 + 2 e⁻, at 7.73 eV. It's the lowest in the other methods too."]}, "structures": [{"species": "Ni(N2)", "spin": "singlet", "spins_relaxed": ["singlet", "triplet"], "electronic_energies_of_other_low_spins_over_this_one_eV": {"triplet": {"ωB97M-V": 0.25, "PBE0-D3(BJ)": 0.26, "r²SCAN-D4": 0.8, "B2GP-PLYP-D3(BJ)": 1.46}}, "starts_relaxed": {"by the learned potential": 18, "by DFT": 12}, "in_ωB97X-D3(BJ)": {"parts": [{"part": "Ni", "count": 1, "Hirshfeld_charge_e": 0.04}, {"part": "N2", "count": 1, "distances_Å": {"Ni–N": 1.716}, "Hirshfeld_charge_e": -0.04}], "zero_point_energy_eV": 0.215, "harmonic_wavenumbers_cm⁻¹": "297 299 525 2354", "atoms_Å": "Ni 0.000 0.000 0.000; N -0.953 -1.395 -0.301; N -1.567 -2.292 -0.496"}}, {"species": "Ni(N2)⁺", "spin": "doublet", "⟨S²⟩_in_ωB97M-V": 0.75, "spins_relaxed": ["doublet", "quartet"], "starts_relaxed": {"by the learned potential": 18, "by DFT": 6}, "in_ωB97X-D3(BJ)": {"parts": [{"part": "Ni", "count": 1, "Hirshfeld_charge_e": 0.75, "Hirshfeld_spin": 0.99}, {"part": "N2", "count": 1, "distances_Å": {"Ni–N": 1.963}, "Hirshfeld_charge_e": 0.25, "Hirshfeld_spin": 0.01}], "zero_point_energy_eV": 0.202, "harmonic_wavenumbers_cm⁻¹": "239 241 275 2504", "atoms_Å": "Ni 0.000 0.000 0.000; N -1.083 -1.598 -0.357; N -1.684 -2.485 -0.557"}}, {"species": "Ni(N2)⁻", "spin": "doublet", "⟨S²⟩_in_ωB97M-V": 0.75, "starts_relaxed": {"by the learned potential": 14, "by DFT": 5}, "in_ωB97X-D3(BJ)": {"parts": [{"part": "Ni", "count": 1, "Hirshfeld_charge_e": -0.95, "Hirshfeld_spin": 1.0}, {"part": "N2", "count": 1, "distances_Å": {"Ni–N": 4.736}, "Hirshfeld_charge_e": -0.05, "Hirshfeld_spin": 0.0}], "zero_point_energy_eV": 0.16, "harmonic_wavenumbers_cm⁻¹": "22 67 2495", "atoms_Å": "Ni 0.000 0.000 0.000; N -2.920 -3.618 -0.904; N -2.050 -4.218 -0.633"}}], "notes_on_the_results": {"doubts": ["ωB97M-V is 0.79 eV from CCSD(T) for e⁻ + Ni(N2) → Ni⁺ + N2 + 2 e⁻ (and over 0.35 eV for the vertical ionisation energy, the adiabatic electron affinity, the adiabatic ionisation energy and 2 more thresholds), so the main value is unsure.", "CCSD(T) is unsure, since its triples move it by 1.27 eV for e⁻ + Ni(N2) → Ni⁺ + N2 + 2 e⁻ (and over 0.6 eV for the adiabatic electron affinity, the vertical ionisation energy, the adiabatic ionisation energy and 4 more thresholds).", "The double hybrid lies 1.12 eV outside the other functionals' range for the vertical electron affinity (and over 0.6 eV for the adiabatic electron affinity). Either side may be wrong, as where one determinant describes a species badly.", "In r²SCAN-D4, Ni slid away from the electronic state that it started in.", "In ωB97M-V and PBE0-D3(BJ), Ni(N2) at the anion's structure slid away from the electronic state that it started in.", "In r²SCAN-D4 and CCSD(T) the vertical affinity is above the adiabatic one, by up to 0.80 eV in electronic energy, which a method's own lowest structures and states couldn't give. These are single points on ωB97X-D3(BJ)'s, so at least one of the two values is poor there."]}, "run_times": ["search over shapes, conformers and spins, with the learned potential OrbMol-v2 (3 atoms): 17 s on 4 vCPUs (AMD EPYC).", "ωB97X-D3(BJ) relaxations of a neutral species, with its vibrations, and its single points in four functionals and with spin–orbit coupling, and its ions at that structure, its Hartree–Fock orbitals and its dipole in small fields, in PySCF, 3 runs (1 to 3 atoms): 27 to 566 s each on 4 vCPUs (AMD EPYC).", "CCSD(T) in a quadruple-zeta basis, in PySCF, 6 runs (3 atoms): 75 to 304 s each on 8 vCPUs (AMD EPYC, Intel Xeon).", "search over the ions' shapes, conformers and spins, with the learned potential OrbMol-v2 (3 atoms): 19 s on 4 vCPUs (AMD EPYC).", "ωB97X-D3(BJ) relaxations of a cation, with its vibrations, and its single points in four functionals and with spin–orbit coupling, in PySCF, 3 runs (1 to 3 atoms): 27 to 151 s each on 4 vCPUs (AMD EPYC).", "ωB97X-D3(BJ) relaxations of an anion, with its vibrations, and its single points in four functionals and with spin–orbit coupling, in PySCF, 2 runs (1 to 3 atoms): 99 to 495 s each on 4 vCPUs (AMD EPYC).", "ωB97X-D3(BJ) relaxations of an anion, with a single point in ωB97M-V, in PySCF (3 atoms): 29 s on 4 vCPUs (AMD EPYC).", "CCSD(T) in a quadruple-zeta basis, in PySCF, 5 runs (1 to 2 atoms): 12 to 70 s each on 4 vCPUs (AMD EPYC).", "ωB97X-D3(BJ) relaxations of an anion, in PySCF (2 atoms): 14 s on 4 vCPUs (AMD EPYC).", "a repeat of a neutral's Hartree–Fock orbitals, in PySCF (3 atoms): 6 s on 16 vCPUs (AMD EPYC)."]}